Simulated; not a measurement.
{"formula": "Sr4PtAu3", "space_group": "Pmm2", "property": "optical response and colour of a metal", "method": {"name": "r²SCAN", "program": "dft", "known_error": "In our tests on 21 metals, its reflectance near 633 nm missed the measured one by 4 percentage points in the median, but by 19 to 28 in copper, TiN and AuAl₂, and in an earlier test by 38 in VN."}, "notes": ["The spectrum is that of independent particles, without local fields or spin–orbit coupling. The free electrons' damping isn't calculated, but taken as 0.1 eV. The transitions between bands are smeared by 0.1 eV, and their lifetimes, which would smooth peaks and dips, are left out.", "A reflectance is a flat surface's at normal incidence, and the colour is that of its mirror reflection in daylight. They and ε are means over polarisations. The film is free-standing and has that mean ε, and the sunlight is AM1.5G. The sphere is far smaller than the wavelength, and a value for a range is a mean over photon energy. The dip is the lowest clear local minimum from 390 to 750 nm, and its place is only rough.", "r²SCAN puts the filled d bands of Au too high, so any transitions from them begin too low, in a true metal by some tenths of an eV.", "The lowest plasmon is taken as the first energy at which ε₁ rises through zero with an ε₂ under 2, or under 5 if that zero is sharp. The strongest peak of energy loss can lie far higher."], "values": {"unscreened_plasma_energy_of_free_electrons_eV": 3.84, "least_unscreened_plasma_energy_over_polarisations_eV": 2.89, "polarisation_of_plasmon_and_onset": "along b", "lowest_plasmon_eV": 7.31, "interband_onset_eV": null, "reflectance_percent": {"450 nm": 37, "550 nm": 37, "633 nm": 40, "650 nm": 40}, "permittivity_at_633_nm": {"ε1": 0.13, "ε2": 9.0}, "dip_in_reflectance": {"wavelength_nm": 440, "reflectance_percent": 37}, "interband_ε2": {"0.5 eV": 21, "0.75 eV": 14, "1 eV": 18, "1.25 eV": 14, "1.5 eV": 11, "2 eV": 8.8, "3 eV": 9.2, "5 eV": 4.3}, "colour_CIELAB": {"L*": 68, "a*": 2, "b*": 0, "C*": 2}, "sunlight_absorbed_by_an_opaque_piece_percent": 50, "daylight_through_a_10_nm_film_percent": 44, "width_of_hyperbolic_range_eV": 0.0, "absorption_of_a_small_sphere_in_water_um2_per_um3": {"400 to 700 nm": 24, "700 to 1350 nm": 12}, "mean_interband_ε2_from_800_to_2500_nm": 15}, "structure": {"cell": {"a": 4.301, "b": 4.658, "c": 11.45}, "sites": [["Sr", "1a", 0, 0, 0], ["Sr", "1b", 0, 0.5, 0.2898], ["Sr", "1c", 0.5, 0, 0.5184], ["Sr", "1d", 0.5, 0.5, 0.7862], ["Pt", "1a", 0, 0, 0.7241], ["Au", "1b", 0, 0.5, 0.575], ["Au", "1c", 0.5, 0, 0.2247], ["Au", "1d", 0.5, 0.5, 0.0727]], "relaxed_in": "r²SCAN", "starting_structure": "a calculated one from the Alexandria database"}, "ground_state": {"method": "r²SCAN", "program": "dft", "energy_above_hull_meV_per_atom": 6, "magnetic_order": "none"}, "notes_on_the_results": {"notes": ["The free electrons' plasma energy is 3.84 eV (3.6 along a, 4.8 along b and 2.9 along c). The plasmon is given for light polarised along b, where the crystal conducts best. That polarisation's ε₁ first rises through zero at 2.22 eV, but with an ε₂ of 7.2 that is too damped to count as a plasmon. The lowest zero that is sharp, or has little loss, is the plasmon at 7.31 eV. By axis, the lowest plasmons are: none under 8 eV (a zero at 1.71 eV is too damped) along a, 7.31 eV (a zero at 2.22 eV is too damped) along b and 7.82 eV (a zero at 0.70 eV is too damped) along c.", "For light polarised along b, the ε₂ of the transitions between bands is already over 1 at 0.3 eV, the lowest energy that is looked at, so no onset is given. A clear window, in which it stays under 1 just above the plasmon, is looked for only where the plasmon lies under 5 eV.", "At 633 nm, by axis, ε is 3.6 + 6.6i along a, −3.0 + 12i along b and −0.20 + 8.8i along c. Depending on the polarisation, it reflects 29% along a, 51% along b and 40% along c, a contrast of 22 points.", "The absorption of a small sphere of it in water has no strong, clear peak between 0.5 and 5 eV, but rises to 80 μm² per μm³ by 5 eV. The sphere's plasmon needs ε₁ near −3.5 and a small ε₂.", "From 3.70 eV to 6.22 eV, ε₁ is negative for one polarisation and positive for another, and that is the widest of several such stretches. But to count as hyperbolic it has to be larger in size than ε₂ in both, and no such range is 0.05 eV wide. Within that stretch it comes nearest at 4.12 eV, where ε is 2.3 + 3.2i along a, −2.6 + 4.4i along b and −0.90 + 5.9i along c."]}, "run_times": {"this_property": ["r²SCAN single point with independent-particle optics (8 atoms, 240 k-points, 88 empty bands, k·p interpolation between the k-points): 73 min on 4 vCPUs (AMD EPYC)."]}}